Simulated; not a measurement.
{"formula": "BP", "space_group": "F-43m", "property": "point defect", "of": {"defect": "Si on B's site"}, "method": {"name": "r²SCAN supercell at one k-point, searched from several starting structures in PBEsol, corrected for its size, and set against HSE06's band edges, with the energies of the states that are stable or nearly so from a larger supercell of 128 atoms", "program": "VASP 6.6.1, with our DFT code for the band edges and the permittivity, and pydefect 0.10.1 for the correction", "known_error": "Twenty donors' levels were 0.15 eV from measured ones on average, but the seven deeper than 0.1 eV were 0.4 off and the worst 1.4; formation energies were 0.5 eV off for Schottky and Frenkel pairs, nearly all in halides, and a like calculation of neutral oxygen vacancies was 0.8 eV off; those tests had no larger supercell."}, "notes": ["Charges from +1 to −1 were calculated, in a supercell of 54 atoms whose images lie 9.6 Å apart. There, at one mean-value k-point, away from Γ, VASP relaxed eight defect structures with PBEsol, and then, with r²SCAN, the best at each charge that the defect held. A relaxation stops, often at its first step in the second functional, once it is predicted to gain under 4 meV more in the first or 8 meV in the second, and that gain is counted. One that runs out of steps may have up to 50 meV left. The size correction (after Kumagai and Oba) uses a static permittivity of 8.8.", "A DX centre isn't ruled out, since the search has missed that deep state of charge −1 in other such donors. Only the nearest neighbours are listed, so longer bonds may be left out.", "The remaining notes are on the crystal's structure and ground state.", "The gap in r²SCAN is typically 20 to 30% too narrow, by our tests."], "values": {"host_band_gap_eV": 1.96, "stable_charges": [1, 0], "further_charges_may_be_stable": true, "transition_levels": [{"charges": "+1/0", "above_valence_band_eV": 1.91, "below_conduction_band_eV": 0.05, "kind": "shallow donor"}], "formation_energy_with_fermi_level_at_valence_band_top_eV": {"+1": 0.39, "0": 2.3}, "formation_energy_with_fermi_level_in_mid_gap_eV": 1.37, "growth_for_these_energies": {"favours_the_defect": "most", "chemical_potentials_from_elements_at_0_K_eV": {"Si": -0.25, "B": -0.86}, "in_equilibrium_with": ["solid SiP from the Materials Project"]}}, "structure": {"cell": {"a": 4.537}, "sites": [["B", "4a", 0, 0, 0], ["P", "4c", 0.25, 0.25, 0.25]], "relaxed_in": "r²SCAN", "starting_structure": "a measured one from the Crystallography Open Database"}, "ground_state": {"method": "r²SCAN", "program": "our DFT code", "energy_above_hull_meV_per_atom": 0, "magnetic_order": "none"}, "notes_on_the_results": {"notes": ["Aligned by the mean electrostatic potential, HSE06's valence-band top lies 0.39 eV below r²SCAN's, and its conduction-band bottom 0.13 eV above r²SCAN's, whose gap is 1.44 eV with the supercell's settings. Unless it is said below, a deep level stays put while those edges move, so its depth changes by that edge's shift.", "With r²SCAN, VASP also relaxed the states that are stable or nearly so in a larger supercell, of 128 atoms whose images lie 12.8 Å apart, and corrected them likewise. That changed their energies by −0.08 eV at +1. The results include those changes, while the structures and any other state's energy are the first cell's. Counting from the valence-band top, the first cell alone gave (+1/0) shallow, about 0.055 eV from the conduction-band bottom by a hydrogen-like model.", "The level (+1/0) is shallow: no deeper state of its electron was found by a search that began in PBEsol, and a hydrogen-like model with a calculated band mass of 0.31 free-electron masses binds it by roughly 0.055 eV.", "At a charge of +1, it has 4 P at 2.14 Å, where B had 4 P at 1.96 Å."]}, "run_times": {"this_property": ["Our DFT code, r²SCAN single point (2 atoms, 7×7×7 k-mesh): 2 s on 4 vCPUs (AMD EPYC).", "Our DFT code, HSE06 single point with band energies (2 atoms, 9×9×9 k-mesh, bands at 3 k-points): 10 s on 16 vCPUs (AMD EPYC).", "Our DFT code, r²SCAN single point with band energies (2 atoms, 9×9×9 k-mesh, bands at 4 k-points): 2 s on 4 vCPUs (AMD EPYC).", "Our DFT code, r²SCAN DFPT Γ-point phonons, permittivity and Born charges with their ground state (2 atoms, 7×7×7 k-mesh, 7×7×7 k-mesh for the density and further k-points of its own for the field's response): 4 s on 4 vCPUs (AMD EPYC).", "pydefect, finite-size charge corrections, 8 runs: 2 s each on 4 vCPUs (AMD EPYC), summing to 16 s.", "Its runs, timed or not, include those on the perfect crystal, and any on an element, but not those behind its hull of competing phases."]}}